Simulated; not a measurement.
{"formula": "UOICl", "space_group": "R3m", "property": "orbital make-up of the electronic states", "method": {"name": "r²SCAN+rVV10, with Löwdin's projections of the states", "program": "our DFT code", "known_error": "In our tests on 61 crystals, our DFT code and VASP agreed within 0.05 eV on a centre and 1 point on a share nine times in ten, but another choice of orbitals often changes a share by 10 to 60% of itself, and typically moves a centre by 0.1 eV, or by 0.3 for an early metal's d and 0.7 for a metal's p."}, "notes": ["Our DFT code projects the states on free atoms' orbitals, made orthogonal by Löwdin's method, and our own script averages over energy, so counts and shares are approximate.", "A shell's centre is the mean energy of the middle 80% of its filled states, over all its element's atoms, and its marks are the means around their 10% and 90% points. Its count includes its share of the bonds, so a formally empty shell has one too.", "What a shell has below the lowest energy that is counted, as in the 2s bands of N, O and F, is left out, so its count can be short.", "Energies are from the valence-band top, and states are counted down to −12 eV. A shell may have gaps between its marks, so its centre is a mean and needn't be a level. Weight in a distant band can pull a mark far out, and the centre too.", "In reality the 5f states of U are much changed by spin–orbit coupling and by correlation, which are left out, so their figures are only a rough guide.", "The shares of the highest filled and the lowest empty state are means over any states that are degenerate with them. Those within 0.3 eV can differ, since a flatter band nearby can outweigh that state.", "The rest of the states lies in shells that aren't named, such as most elements' outer s, or in no orbital, as between the atoms. Most metals' empty p shells aren't projected on, so their neighbours' counts and shares take in part of that weight.", "The d shell of U is wide enough to take in part of the neighbours' states, so its weight in the filled states can be too high.", "These states are calculated without spin–orbit coupling, which would split I 5p, and could mix or swap the make-up of the band edges.", "The remaining notes are on the crystal's structure and ground state.", "A partly filled 5f shell has several states in r²SCAN, and a calculation can end in one that is up to 0.1 eV per atom above the lowest, with another gap and another ranking of the magnetic orders.", "The ground state's moments on uranium are the spins alone, without the orbital moments that spin–orbit coupling brings. The real moments on uranium, and their order, may be quite different, or they may vanish.", "r²SCAN puts the filled 5f levels of uranium too high and the empty ones too low, so the real gap may be much wider than r²SCAN's, as it was by 1.5 to 2 eV in our tests of three dioxides.", "The ground state's two gaps alone don't show whether spin–orbit coupling has inverted the bands.", "With spin–orbit coupling a gap in r²SCAN+rVV10 is usually too narrow, unless the bands are inverted, so it needn't be nearer the real one than the gap without.", "r²SCAN+rVV10 can choose the wrong magnetic order, or give one to a crystal that really has none."], "caution": "The crystal's structure or ground state is in some doubt; see the notes after the results.", "values": {"filled_shells": {"U 6d": {"electrons_per_atom": 1.6, "centre_eV": -4.49, "lower_mark_eV": -5.8, "upper_mark_eV": -2.0}, "U 5f": {"electrons_per_atom": 2.8, "centre_eV": -1.04, "lower_mark_eV": -4.2, "upper_mark_eV": -0.1}, "O 2p": {"electrons_per_atom": 4.6, "centre_eV": -4.41, "lower_mark_eV": -5.8, "upper_mark_eV": -2.4}, "I 5p": {"electrons_per_atom": 5.1, "centre_eV": -2.31, "lower_mark_eV": -4.0, "upper_mark_eV": -1.1}, "Cl 3p": {"electrons_per_atom": 5.3, "centre_eV": -3.96, "lower_mark_eV": -5.3, "upper_mark_eV": -2.9}}, "shares_within_0.3_eV_of_the_valence_band_top_percent": {"U 5f": 88, "I 5p": 5, "O 2p": 3, "U 6d": 2, "Cl 3p": 2, "the rest": 1}, "shares_within_0.3_eV_of_the_conduction_band_bottom_percent": {"U 5f": 86, "U 6d": 6, "Cl 3p": 3, "I 5p": 2, "O 2p": 2, "the rest": 1}, "shares_of_the_highest_filled_state_percent": {"U 5f": 71, "I 5p": 19, "O 2p": 4, "U 6d": 4, "Cl 3p": 1, "the rest": 1}, "shares_of_the_lowest_empty_state_percent": {"U 5f": 91, "U 6d": 5, "Cl 3p": 1, "O 2p": 1, "I 5p": 1, "the rest": 1}, "other_spins_edge_below_the_valence_band_top_eV": 0.47, "other_spins_edge_above_the_conduction_band_bottom_eV": 0.86, "top_and_bottom_have_opposite_spins": false}, "structure": {"cell": {"a": 3.928, "c": 22.156}, "sites": [["U", "3a", 0, 0, 0], ["O", "3a", 0, 0, 0.3338], ["I", "3a", 0, 0, 0.772], ["Cl", "3a", 0, 0, 0.5832]], "relaxed_in": "r²SCAN+rVV10", "starting_structure": "a calculated one from the Alexandria database"}, "ground_state": {"method": "r²SCAN+rVV10", "program": "our DFT code", "energy_above_hull_meV_per_atom": 35, "magnetic_order": "ferromagnetic", "kind_of_order_is_decided_in_this_method": false}, "notes_on_the_results": {"notes": ["The remaining notes are on the crystal's structure and ground state.", "The magnetic order is undecided, since an order that lay near or below parallel spins in rougher runs has no final run on this structure.", "A distortion to a lower symmetry strains the crystal by up to 1.2% and shifts atoms by up to 0.08 Å, which is averaged out in the structure that is given."]}, "run_times": {"this_property": ["Our DFT code, r²SCAN+rVV10 single point with density of states (16 atoms, 80 k-points, 504-point k-mesh for the density of states, spin-polarised): 13 min on 16 vCPUs (Intel Xeon)."]}}